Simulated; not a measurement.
{"formula": "CaZn3Sb3", "space_group": "P6_3/m", "property": "Mössbauer parameters", "of": {"nucleus": "121Sb"}, "method": {"name": "r²SCAN+rVV10", "program": "dft", "known_error": "In our tests its isomer shifts missed 16 measured ones by 0.5 mm/s on average, and its quadrupole couplings missed 83 measured ones of various elements, three of them Sb's, by 10% in the median."}, "notes": ["The parameters are for atoms at rest. Velocities are for the γ ray of 37.13 keV. The coupling is eQVzz, for the ground level's tabulated quadrupole moment Q of −543 mb (Stone, IAEA, INDC(NDS)-0833, 2021).", "The isomer shift is against InSb, from the density at the nucleus by a straight line that is fitted to the measured shifts of 16 sites. In our tests that line put InSb itself at +0.47 mm/s, and not at zero. How well it ranks similar crystals hasn't been tested.", "Spin–orbit coupling is left out, which can move the gradients at and beside Sb. In our tests it moved some heavy elements' by next to nothing, and Bi's in Bi₂Se₃ by over half."], "caution": "Some of these results are doubtful; see the notes after them.", "values": {"sites": {"Sb": {"isomer_shift_mm_per_s": 0.36, "quadrupole_coupling_mm_per_s": -2.21, "Vzz_1e21_V_per_m2": 5.05, "asymmetry": 0.6, "Vzz_axis": "at right angles to c"}}}, "structure": {"cell": {"a": 10.453, "c": 4.284}, "sites": [["Ca", "2c", "1/3", "2/3", 0.25], ["Zn", "6h", 0.4213, 0.0618, 0.25], ["Sb", "6h", 0.4011, 0.3012, 0.25]], "relaxed_in": "r²SCAN+rVV10", "starting_structure": "a calculated one from the Alexandria database"}, "ground_state": {"method": "r²SCAN+rVV10", "program": "dft", "energy_above_hull_meV_per_atom": 142, "magnetic_order": "none"}, "notes_on_the_results": {"notes": ["At Sb, a coarser mesh of k-points changes the quadrupole coupling by 0.14 mm/s.", "By Löwdin's projections, Sb's valence shell holds 1.79 s and 4.27 p electrons, of which the p orbital along the axis of Vzz holds 1.40 electrons, and the two across it 1.43 each on average. These counts move charge from anions to cations, so they compare only between sites with like neighbours, and to about 0.03 electron. In our tests an imbalance of under 0.2 electron followed the gradient poorly. In a few test crystals an s electron was worth about −19 mm/s of shift, and a p electron +1."]}, "run_times": {"this_property": ["r²SCAN+rVV10 single point with electric field gradients, 2 runs (14 atoms): 18 s (540 k-points) and 22 s (300 k-points) on 16 vCPUs (Intel Xeon).", "r²SCAN+rVV10 single point (14 atoms, 300 k-points): 21 s on 16 vCPUs (Intel Xeon).", "Together these used 16 vCPU-minutes."]}}